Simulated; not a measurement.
{"formula": "CoGa2S4", "space_group": "I-4", "property": "electronic permittivity and Born charges", "method": {"name": "HSE06 perturbation theory, with the ions held, on the structure from r²SCAN, in its magnetic order and averaged over that order's domains", "program": "dft", "known_error": "In our tests of HSE06 on 15 magnetic insulators, beside four in which it gave no value or didn't finish, the electronic permittivity was typically 6% from the measured one, and no crystal's mean error was much over 10%, except in two compounds of Eu, whose values were 20 and 51% too high."}, "notes": ["The indices and the reflectance, at normal incidence, hold well below the gap and above the vibrations, and the polarisability is by Clausius and Mossotti's relation. A single permittivity is a mean over directions, and the single index and the reflectance follow from the mean electronic permittivity. The principal indices are listed lowest first, and the birefringence is their spread.", "Tensors have x along a and y in the plane of a and b, and a Born tensor is that of the atom at its site's listed position, with a row for each direction of the field. An element's sites are numbered in the structure's order.", "The structure's stability wasn't tested in HSE06.", "The remaining notes are on the crystal's structure and ground state.", "r²SCAN can choose the wrong magnetic order, or give one to a crystal that really has none."], "caution": "The crystal's structure or ground state is in some doubt; see the notes after the results.", "structure": {"cell": {"a": 5.275, "c": 10.401}, "sites": [["Co", "2a", 0, 0, 0], ["Ga", "2b", 0, 0, 0.5], ["Ga", "2c", 0, 0.5, 0.25], ["S", "8g", 0.2452, 0.2546, 0.872]], "relaxed_in": "r²SCAN", "starting_structure": "a calculated one from the Materials Project"}, "values": {"electronic_permittivity": 5.57, "refractive_index": 2.36, "principal_refractive_indices": [2.345, 2.367, 2.367], "birefringence": 0.022, "reflectance_below_the_gap": 0.164, "electronic_polarisability_Å3_per_formula_unit": 20.8, "electronic_permittivity_tensor": [[5.6, 0, 0], [0, 5.6, 0], [0, 0, 5.5]], "born_charges_e": [{"site": "Co", "mean": 1.58, "tensor": [[1.76, 0.32, 0], [-0.32, 1.76, 0], [0, 0, 1.2]]}, {"site": "Ga1", "mean": 2.66, "tensor": [[2.81, -0.43, 0], [0.43, 2.81, 0], [0, 0, 2.35]]}, {"site": "Ga2", "mean": 2.67, "tensor": [[2.37, 0.08, 0], [-0.08, 2.37, 0], [0, 0, 3.26]]}, {"site": "S", "mean": -1.72, "tensor": [[-1.68, -0.37, 0.43], [-0.38, -1.79, -0.51], [0.26, -0.45, -1.7]]}]}, "ground_state": {"method": "r²SCAN", "program": "dft", "energy_above_hull_meV_per_atom": 0, "magnetic_order": "antiferromagnetic"}, "notes_on_the_results": {"notes": ["The remaining notes are on the crystal's structure and ground state.", "Without a U, the gap in r²SCAN of a compound with moments on an open d shell can be several times too narrow."]}, "run_times": {"this_property": ["HSE06 single point (14 atoms, 18 k-points, spin-polarised): 30 s on 16 vCPUs (AMD EPYC).", "HSE06 DFPT permittivity and Born charges with their ground state, 2 runs (14 atoms, spin-polarised): 22 min (18 k-points) and 53 min (72 k-points) on 32 vCPUs (AMD EPYC).", "PBEsol+U single point, 4 runs (14 atoms, spin-polarised): from 12 s (24 k-points, light settings) to 17 s (40 k-points) on 4 vCPUs (AMD EPYC), summing to 57 s.", "PBEsol+U single point (14 atoms, 140 k-points, spin-polarised): 13 s on 16 vCPUs (AMD EPYC).", "PBEsol+U search for the lowest filling of the orbitals, 2 runs (14 atoms, 12 k-points, spin-polarised, light settings): 11 to 14 s each on 4 vCPUs (AMD EPYC).", "PBEsol+U single point with band energies, 3 runs (14 atoms, 140 k-points, spin-polarised): from 17 s (bands at 15 k-points) to 38 s (bands at 142 k-points) on 16 vCPUs (AMD EPYC), summing to 77 s.", "PBEsol+U DFPT permittivity and Born charges with their ground state (14 atoms, 18 k-points, spin-polarised): 65 s on 16 vCPUs (AMD EPYC).", "PBEsol+U DFPT permittivity and Born charges with their ground state (14 atoms, 60 k-points, 672-point k-mesh for the field's response in a reduced basis, spin-polarised): 7.2 min on 32 vCPUs (Intel Xeon).", "Together these used 45 vCPU-hours."]}}